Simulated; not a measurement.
{"formula": "Sc3RuAl3Ge2", "space_group": "P-62m", "property": "plasma frequency and Fermi velocity", "method": {"name": "r²SCAN", "program": "The DFT code and BoltzTraP2 26.3.1", "known_error": "In our tests on 28 metals, its plasma frequencies missed the measured ones by 13% in the median and were mostly too high, most of all in the magnets Fe and FeSn, at 1.7 and 2.6 times the measured."}, "notes": ["BoltzTraP2 interpolated the bands from 288 irreducible k-points. The sums over the Fermi surface are at 300 K, without spin–orbit coupling. The plasma frequency is Drude's, unscreened. All electrons are taken to have one mean free path λ, which isn't calculated. Correlations that make electrons heavier are left out."], "values": {"plasma_frequency_eV": 1.94, "rms_fermi_velocity_1e5_m_per_s": 3.36, "resistivity_times_mean_free_path_1e-16_ohm_m2": 44.7, "lowest_plasma_frequency_eV": 1.66, "highest_plasma_frequency_eV": 2.41, "resistivity_times_mean_free_path_along_best_axis_1e-16_ohm_m2": 29.0, "resistivity_times_mean_free_path_along_worst_axis_1e-16_ohm_m2": 61.1}, "structure": {"cell": {"a": 6.659, "c": 4.081}, "sites": [["Sc", "3f", 0.4187, 0, 0], ["Ru", "1a", 0, 0, 0], ["Al", "3g", 0.7659, 0, 0.5], ["Ge", "2d", "1/3", "2/3", 0.5]], "relaxed_in": "r²SCAN", "starting_structure": "a calculated one from the Alexandria database"}, "ground_state": {"method": "r²SCAN", "program": "dft", "energy_above_hull_meV_per_atom": 0, "magnetic_order": "none"}, "notes_on_the_results": {"notes": ["The plasma frequency is 1.66 eV in the ab plane and 2.41 along c, with a root mean square of 1.94. On their own k-mesh, these sums have 0.22 states per eV and atom at the Fermi level.", "The resistivity times λ is 61.1 × 10⁻¹⁶ Ω m² in the ab plane and 29.0 along c, with a harmonic mean of 44.7."]}, "run_times": {"this_property": ["r²SCAN single point with band energies, 2 runs (9 atoms, 360 k-points): 22 s (bands at 56 k-points) and 24 s (bands at 126 k-points) on 4 vCPUs (AMD EPYC).", "r²SCAN single point with band energies, 3 runs (9 atoms, 360 k-points): from 12 s to 16 s (both of those: bands at 320 k-points) on 16 vCPUs (AMD EPYC), summing to 42 s.", "BoltzTraP2, band interpolation and Boltzmann transport, 3 runs (9 atoms, 5 bands): from 3 s (56 irreducible k-points) to 4 s (288 irreducible k-points) on 4 vCPUs (AMD EPYC), summing to 10 s.", "Together these used 15 vCPU-minutes."]}}